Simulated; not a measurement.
{"formula": "Th2PbC", "space_group": "R-3m", "property": "orbital make-up of the electronic states", "method": {"name": "r²SCAN, with Löwdin's projections of the states", "program": "our DFT code", "known_error": "In our tests on 61 crystals, our DFT code and VASP agreed within 0.05 eV on a centre and 1 point on a share nine times in ten, but another choice of orbitals often changes a share by 10 to 60% of itself, and typically moves a centre by 0.1 eV, or by 0.3 for an early metal's d and 0.7 for a metal's p."}, "notes": ["Our DFT code projects the states on free atoms' orbitals, made orthogonal by Löwdin's method, and our own script averages over energy, so counts and shares are approximate.", "A shell's centre is the mean energy of the middle 80% of its filled states, over all its element's atoms, and its marks are the means around their 10% and 90% points. Its count includes its share of the bonds, so a formally empty shell has one too.", "Energies are from the Fermi level, and states are counted down to −12 eV, or −17 for Th 6d, Pb 6s, Pb 6p and C 2p. A shell may have gaps between its marks, so its centre is a mean and needn't be a level. Weight in a distant band can pull a mark far out, and the centre too.", "Densities of states are of both spins, and are converged to about 5%, except beside narrow peaks and in dips. Those at the Fermi level are averaged over about 0.1 eV, so beside a steep edge they take in its tail.", "The rest of the states lies in shells that aren't named, such as most elements' outer s, or in no orbital, as between the atoms. Most metals' empty p shells aren't projected on, so their neighbours' counts and shares take in part of that weight.", "The d shell of Th is wide enough to take in part of the neighbours' states, so its weight in the filled states and at the Fermi level can be too high.", "The f shell of Th is empty in the free atom, so its count is mixed in from other states, and its weight in the filled states and at the Fermi level depends much on the projection.", "These states are calculated without spin–orbit coupling, which would split Pb 6p, Th 5f and Th 6d."], "structure": {"cell": {"a": 3.768, "c": 24.948}, "sites": [["Th", "6c", 0, 0, 0.224], ["Pb", "3a", 0, 0, 0], ["C", "3b", 0, 0, 0.5]], "relaxed_in": "r²SCAN", "starting_structure": "a calculated one from the Alexandria database"}, "values": {"filled_shells": {"Th 6d": {"electrons_per_atom": 2.6, "centre_eV": null, "lower_mark_eV": null, "upper_mark_eV": -0.6}, "Th 5f": {"electrons_per_atom": 0.5, "centre_eV": -1.77, "lower_mark_eV": -5.6, "upper_mark_eV": -0.2}, "Pb 6s": {"electrons_per_atom": 1.6, "centre_eV": -8.49, "lower_mark_eV": -9.6, "upper_mark_eV": -6.0}, "Pb 6p": {"electrons_per_atom": 2.6, "centre_eV": -1.85, "lower_mark_eV": -4.3, "upper_mark_eV": -0.6}, "C 2p": {"electrons_per_atom": 3.0, "centre_eV": -2.55, "lower_mark_eV": -3.7, "upper_mark_eV": -1.2}}, "states_at_the_fermi_level_per_eV_per_atom": 0.5, "mean_states_per_eV_per_atom_in_ranges_from_the_fermi_level": {"−1.5 to 0 eV": 0.71, "−0.3 to 0 eV": 0.47, "0 to 0.3 eV": 0.52, "0 to 1.5 eV": 0.85}, "shares_at_the_fermi_level_percent": {"Th 6d": 48, "Th 5f": 23, "Pb 6p": 20, "C 2p": 3, "Pb 6s": 1, "the rest": 5}, "states_at_the_fermi_level_per_eV_per_atom_of_its_element": {"Th 6d": 0.48, "Th 5f": 0.23, "Pb 6s": 0.013, "Pb 6p": 0.4, "C 2p": 0.066}}, "ground_state": {"method": "r²SCAN", "program": "our DFT code", "energy_above_hull_meV_per_atom": 8, "magnetic_order": "none"}, "notes_on_the_results": {"notes": ["Part of Th 6d lies far down, among the s bands, which pull its lower mark down to −7.6 eV, and can pull its centre too, which comes out at −2.38 eV, so neither is given as a value.", "Within 1.5 eV of the Fermi level the density of states, per eV and atom and averaged over about 0.1 eV, is highest (1.74) at the upper end of that range. Within 1.5 eV of the Fermi level it is lowest (0.28) at −0.40 eV."]}, "run_times": {"this_property": ["Our DFT code, r²SCAN single point with density of states (4 atoms, 11×11×11 k-mesh, 20×20×20 k-mesh for the density of states): 27 s on 16 vCPUs (Intel Xeon)."]}}